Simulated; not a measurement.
{"formula": "Rb4CuF7", "space_group": "C2/m", "property": "magnetic ground state among collinear orders", "method": {"name": "r²SCAN", "program": "dft", "known_error": "On insulators without a U in our tests, it told rightly whether a magnet has a net moment or is an antiferromagnet in 124 of 135, missed measured ordered moments by 0.4 μB on average, and gave an order to 9 of 22 that really have none. Its competing phases and elements may have used any of our builds. Put on one zero, their energies agreed within 0.13 meV per atom in nine of ten, but about one magnetic run in fifty ended in another state."}, "notes": ["The moments are spins alone, and a site's is that within a sphere whose radius is about 0.4 of its atom's shortest bond.", "A label such as F2 counts that element's sites, in the structure's order."], "caution": "Some of these results are doubtful; see the notes after them.", "structure": {"cell": {"a": 14.638, "b": 4.005, "c": 9.47, "beta": 122.41}, "sites": [["Rb", "4i", 0.2808, 0, 0.6831], ["Rb", "4i", 0.4363, 0, 0.2536], ["Cu", "2a", 0, 0, 0], ["F", "2b", 0, 0.5, 0], ["F", "4i", 0.0615, 0, 0.23], ["F", "4i", 0.1379, 0, 0.03], ["F", "4i", 0.3634, 0, 0.4617]], "relaxed_in": "r²SCAN", "starting_structure": "a calculated one from the Alexandria database"}, "values": {"magnetic_order": "antiferromagnetic", "kind_of_order_is_decided_in_this_method": true, "net_moment_μB_per_formula_unit": 0.0, "site_moments_μB": {"Cu": [1.14, -1.14], "F2": [0.13, -0.13], "F3": [0.13, -0.13]}, "list_of_orders": [{"order": "the ground state's order (spins opposed in all of the Cu–Cu pairs at 4.00 Å, half at 7.59 Å and half at 8.54 Å)", "energy_meV_per_magnetic_atom": -119}, {"order": "spins opposed in none of the Cu–Cu pairs at 4.00 Å, all at 7.59 Å and all at 8.54 Å", "energy_meV_per_magnetic_atom": -0.2}, {"order": "parallel spins", "energy_meV_per_magnetic_atom": 0}, {"order": "spins opposed in none of the Cu–Cu pairs at 4.00 Å, none at 7.59 Å and all at 8.54 Å", "energy_meV_per_magnetic_atom": 0.1}]}, "ground_state": {"method": "r²SCAN", "program": "dft", "energy_above_hull_meV_per_atom": 62}, "notes_on_the_results": {"notes": ["By their coarse meshes of k-points, the list's energies can be several meV off.", "Spins are opposed in all of the Cu–Cu pairs at 4.00 Å. The spins form alternating (1 1 −1) layers, 3.7 Å apart. The pairs that F bridges at over 140° are Cu–F–Cu at 4.00 Å (180°), all opposed.", "This is the lowest state found from 11 collinear starts. The list's distances and energies, per Cu, are from rougher runs with fewer k-points, on one structure close to the final one. With the two compared states relaxed and with the full k-points, this state lies 92 meV per Cu below parallel spins. The list leaves out further states, from +0.1 up. In the list, the states at −0.2, 0 and +0.1 are metals.", "Without a U, the gap in r²SCAN of a compound with moments on an open d shell can be several times too narrow."]}}